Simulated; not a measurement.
{"formula": "MgHg2Cd2Se5", "space_group": "I-4m2", "property": "Seebeck coefficient against doping and temperature", "of": {"carriers": "electrons"}, "method": {"name": "Boltzmann equation at a constant relaxation time, on HSE06's bands with spin–orbit coupling, as our own script fitted them to its levels and r²SCAN's", "program": "The DFT code and BoltzTraP2 26.3.1", "known_error": "In our tests on 16 doped crystals with gaps under 1 eV in r²SCAN, it missed 66 measured coefficients by 20 μV/K in the median, and nine in ten by under 70. Our checks add no k-points between the lines that a note describes, so a value can occasionally be off by several times what they show, above all where many bands cross near an edge, as in a supercell."}, "notes": ["Each mass is that of one parabolic band with as many electrons and the same conductivity or Seebeck coefficient. Those are of the electrons alone, and count the undoped crystal's own among them.", "The values without an axis are for grains of all orientations side by side.", "While one sign of carrier conducts, the coefficient depends on how the relaxation time changes with energy, and not on its length. The second set of values has scattering in proportion to the density of states, which in doped crystals missed measurements by more, nearly always falling short, and sometimes had the wrong sign.", "The highest power factor is sought among the dopings of 10¹⁷ to 10²¹ per cm³ that give the coefficient the carriers' own sign, and leave the Fermi level within 0.5 eV of the gap.", "Doping only moves the Fermi level in the static crystal's bands, which is crude at 10²¹ per cm³. Phonon drag and polarons are left out, and whether the crystal can be so doped or so heated isn't calculated.", "The remaining notes are on the crystal's structure and ground state.", "Without spin–orbit coupling, a narrow gap in r²SCAN+rVV10 of a compound of Sb, Te, Hg or Tl can be too wide as well as too narrow."], "caution": "Some of these results are doubtful; see the notes after them.", "values": {"net_doping_per_cm3": [1e+18, 1e+19, 1e+20, 1e+21], "seebeck_coefficient_microvolt_per_K": {"300 K": [-202, -67, null, null], "600 K": [-293, -125, -38, null], "900 K": [-349, -171, -56, null]}, "seebeck_coefficient_with_scattering_by_density_of_states_microvolt_per_K": {"300 K": [-153, -32, null, null], "600 K": [-233, -70, 7, null], "900 K": [-283, -106, 3, null]}, "seebeck_coefficient_by_axis_microvolt_per_K": {"a": {"300 K": [-202, -67, null, null], "600 K": [-293, -126, -44, null], "900 K": [-350, -174, -66, null]}, "c": {"300 K": [-202, -67, null, null], "600 K": [-292, -123, -19, null], "900 K": [-346, -166, -26, null]}}, "conductivity_over_relaxation_time_1e18_per_ohm_m_s": {"300 K": [0.26, 2.2, null, null], "600 K": [0.23, 2.1, 12, null], "900 K": [0.21, 1.9, 12, null]}, "conductivity_over_relaxation_time_by_axis_1e18_per_ohm_m_s": {"a": {"300 K": [0.27, 2.3, null, null], "600 K": [0.24, 2.2, 13, null], "900 K": [0.22, 2.0, 13, null]}, "c": {"300 K": [0.24, 2.0, null, null], "600 K": [0.21, 1.9, 9.5, null], "900 K": [0.19, 1.7, 8.6, null]}}, "undoped_seebeck_coefficient_microvolt_per_K": {"600 K": -590, "900 K": -392}, "undoped_seebeck_coefficient_with_scattering_by_density_of_states_microvolt_per_K": {"600 K": -719, "900 K": -471}, "undoped_seebeck_coefficient_by_axis_microvolt_per_K": {"a": {"600 K": -533, "900 K": -348}, "c": {"600 K": -738, "900 K": -509}}, "undoped_conductivity_over_relaxation_time_1e18_per_ohm_m_s": {"600 K": 0.00083, "900 K": 0.025}, "undoped_conductivity_over_relaxation_time_by_axis_1e18_per_ohm_m_s": {"a": {"600 K": 0.00089, "900 K": 0.027}, "c": {"600 K": 0.00069, "900 K": 0.02}}, "undoped_carriers_of_each_sign_per_cm3": {"600 K": 3100000000000000.0, "900 K": 1.1e+17}, "fermi_level_above_the_conduction_band_bottom_eV": {"300 K": [0.02, 0.15, null, null], "600 K": [-0.04, 0.13, 0.5, null], "900 K": [-0.12, 0.1, 0.49, null]}, "conductivity_mass_in_electron_masses": {"300 K": [0.11, 0.13, null, null], "600 K": [0.12, 0.14, 0.23, null], "900 K": [0.14, 0.15, 0.24, null]}, "seebeck_mass_in_electron_masses": {"300 K": [0.098, 0.11, null, null], "600 K": [0.1, 0.11, 0.14, null], "900 K": [0.11, 0.12, 0.14, null]}, "highest_power_factor_over_relaxation_time_1e10_W_per_m_K2_s": {"300 K": 1.2, "600 K": 3.2, "900 K": 5.7}, "doping_at_that_power_factor_per_cm3": {"300 K": 3e+18, "600 K": 8e+18, "900 K": 2e+19}, "seebeck_coefficient_at_that_power_factor_microvolt_per_K": {"300 K": -135, "600 K": -137, "900 K": -139}, "gap_of_these_bands_eV": 0.87}, "structure": {"cell": {"a": 4.307, "c": 30.334}, "sites": [["Mg", "2a", 0, 0, 0], ["Hg", "4e", 0, 0, 0.1987], ["Cd", "4e", 0, 0, 0.403], ["Se", "2c", 0, 0.5, 0.25], ["Se", "4f", 0, 0.5, 0.0463], ["Se", "4f", 0, 0.5, 0.6473]], "relaxed_in": "r²SCAN+rVV10", "starting_structure": "a calculated one, made by putting other elements into a structure from the Materials Project or the Crystallography Open Database and relaxing it with the learned potential PET-OMat"}, "ground_state": {"method": "r²SCAN+rVV10", "program": "dft", "energy_above_hull_meV_per_atom": 19, "magnetic_order": "none"}, "notes_on_the_results": {"notes": ["The bands are r²SCAN's, corrected by a fit to HSE06's own levels at 36 k-points. Near the edges the fit misses a point that is left out of it by about 4 meV, on average.", "The bands have a gap of 0.87 eV, against a gap of 0.45 eV in r²SCAN with spin–orbit coupling.", "The sums count the calculated bands' states within 1.2 eV of the band edges, with BoltzTraP2's limit on the Fermi function's argument (fd._FD_XMAX) set to 60. For the second set, our script finds the mean squared velocity at each energy in bins of 0.005 meV, on up to eight randomly shifted k-meshes.", "BoltzTraP2 interpolated the bands from 345 k-points that symmetry leaves distinct, and misses further points near the edges by about 1 meV. The crystal's lattice planes lie up to 15.2 Å apart, so each k-point near a band edge was put on a line of 16 across the zone, at right angles to those planes. As a check, the sums were repeated with lines of half as many, and with a Fourier series that is smoother from one line to the next, each time with other random shifts. That changes the given tables of Seebeck coefficients and conductivities by 1% or less, with a coefficient's size taken as at least 86 μV/K and at most 500.", "The undoped values hang on the gap, and the coefficient above all on the assumption that electrons and holes have the same relaxation time. At 600 K they hold only for a perfect crystal, since a real one's defects can outnumber so few carriers. At 300 K so few carriers cross the gap that they aren't given.", "A null Seebeck coefficient at one doping is where the Fermi level would lie over 0.5 eV beyond the gap, which wasn't calculated."]}, "run_times": {"this_property": ["r²SCAN single point, 2 runs (10 atoms): 12 s (49 k-points) and 21 s (144 k-points) on 4 vCPUs (AMD EPYC).", "r²SCAN single point with band energies, 2 runs (10 atoms, 81 k-points): 17 s (bands at 7 k-points) and 35 s (bands at 62 k-points) on 4 vCPUs (AMD EPYC).", "r²SCAN+SOC single point with band energies, 8 runs (10 atoms, 81 k-points): from 26 s (bands at 6 k-points) to 72 s (bands at 78 k-points) on 16 vCPUs, summing to 5.6 min.", "Gaussian-process model of a hybrid's correction to the bands, 3 runs: 2 s each on 4 vCPUs (Intel Xeon), summing to 6 s.", "HSE06+SOC single point with band energies, 4 runs (10 atoms, 25 k-points, light settings): from 2.3 min (bands at 6 k-points) to 3.1 min (bands at 9 k-points) on 32 vCPUs (AMD EPYC), summing to 11 min.", "BoltzTraP2, band interpolation and Boltzmann transport, 3 runs (10 atoms, 12 bands): from 17 s to 21 s (both of those: 345 irreducible k-points) on 4 vCPUs (AMD EPYC), summing to 58 s.", "Together these used 7.5 vCPU-hours."]}}